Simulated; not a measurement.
{"formula": "Mg3PdBi", "space_group": "P2_1/m", "property": "orbital make-up of the electronic states", "method": {"name": "r²SCAN, with Löwdin's projections of the states", "program": "our DFT code", "known_error": "In our tests on 61 crystals, our DFT code and VASP agreed within 0.05 eV on a centre and 1 point on a share nine times in ten, but another choice of orbitals often changes a share by 10 to 60% of itself, and typically moves a centre by 0.1 eV, or by 0.3 for an early metal's d and 0.7 for a metal's p."}, "notes": ["Our DFT code projects the states on free atoms' orbitals, made orthogonal by Löwdin's method, and our own script averages over energy, so counts and shares are approximate.", "A shell's centre is the mean energy of the middle 80% of its filled states, over all its element's atoms, and its marks are the means around their 10% and 90% points. Its count includes its share of the bonds, so a formally empty shell has one too.", "Energies are from the Fermi level, and states are counted down to −12 eV, or −17 for Bi 6s and Bi 6p. A shell may have gaps between its marks, so its centre is a mean and needn't be a level. Weight in a distant band can pull a mark far out, and the centre too.", "Densities of states are of both spins, and are converged to about 5%, except beside narrow peaks and in dips. Those at the Fermi level are averaged over about 0.1 eV, so beside a steep edge they take in its tail.", "These states are calculated without spin–orbit coupling, which would split Bi 6p."], "caution": "Some of these results are doubtful; see the notes after them.", "structure": {"cell": {"a": 7.055, "b": 4.483, "c": 7.093, "beta": 103.05}, "sites": [["Mg", "2e", 0.1481, 0.25, 0.0274], ["Mg", "2e", 0.258, 0.25, 0.4595], ["Mg", "2e", 0.7977, 0.25, 0.2598], ["Pd", "2e", 0.973, 0.25, 0.6547], ["Bi", "2e", 0.6106, 0.25, 0.794]], "relaxed_in": "r²SCAN", "starting_structure": "a calculated one from the Alexandria database"}, "values": {"filled_shells": {"Pd 4d": {"electrons_per_atom": 9.6, "centre_eV": -3.33, "lower_mark_eV": -4.2, "upper_mark_eV": -2.3}, "Bi 6s": {"electrons_per_atom": 1.9, "centre_eV": -11.15, "lower_mark_eV": -11.6, "upper_mark_eV": -7.1}, "Bi 6p": {"electrons_per_atom": 4.5, "centre_eV": -2.67, "lower_mark_eV": -5.0, "upper_mark_eV": -0.8}}, "states_at_the_fermi_level_per_eV_per_atom": 0.3, "mean_states_per_eV_per_atom_in_ranges_from_the_fermi_level": {"−1.5 to 0 eV": 0.36, "−0.3 to 0 eV": 0.28, "0 to 0.3 eV": 0.29, "0 to 1.5 eV": 0.27}, "shares_at_the_fermi_level_percent": {"Bi 6p": 29, "Pd 4d": 6, "Bi 6s": 1, "the rest": 63}, "states_at_the_fermi_level_per_eV_per_atom_of_its_element": {"Pd 4d": 0.098, "Bi 6s": 0.015, "Bi 6p": 0.44}}, "ground_state": {"method": "r²SCAN", "program": "our DFT code", "energy_above_hull_meV_per_atom": 90, "magnetic_order": "none"}, "notes_on_the_results": {"notes": ["Within 1.5 eV of the Fermi level the density of states, per eV and atom and averaged over about 0.1 eV, is highest (0.51) at −1.40 eV. Within 1.5 eV of the Fermi level it is lowest (0.18) at +0.50 eV.", "The rest of the states lies in shells that aren't named, such as most elements' outer s, or in no orbital, as between the atoms. At the Fermi level it is so large that the named shells are a poor description. Most metals' empty p shells aren't projected on, so their neighbours' counts and shares take in part of that weight."]}, "run_times": {"this_property": ["Our DFT code, r²SCAN single point with density of states (10 atoms, 200 k-points, 1,500-point k-mesh for the density of states): 37 s on 16 vCPUs (AMD EPYC)."]}}